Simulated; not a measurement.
{"formula": "Ni3(AsO4)2", "space_group": "P-1", "property": "lattice thermal conductivity", "of": {"temperature_K": 600}, "method": {"name": "the phonons' Boltzmann equation with three-phonon, four-phonon and isotope scattering but none by spins, and wave-like tunnelling between branches, on forces from r²SCAN+U", "program": "The DFT code, phono3py 4.13 and FourPhonon 1.3, with our own scripts for the force constants", "known_error": "In our test of r²SCAN near 300 K on 7 crystals with such strongly damped phonons, it was typically a factor of 1.4 from the measured value, and mostly too low. None of those was a metal or a magnet, or held hydrogen."}, "notes": ["The crystal is taken as perfectly ordered, and any mixing of its elements on one kind of site, as in a solid solution, would usually lower the conductivity, and greatly if their masses differ widely.", "The conductivity is a mean over directions, for the perfect lattice as it is at 0 K, whether or not that survives to this temperature.", "The force constants were fitted to the forces in 70 randomly displaced supercells, with Born charges found by perturbation theory with PBEsol+U, on the crystal as relaxed in that, with a U of 6.2 eV on Ni.", "The forces are those of the antiferromagnetic state that was calculated, at 0 K. Heat that the spins carry is left out, and so is their scattering of phonons. That scattering would lower the lattice's part, above all where the spins are disordered. In our test at 300 K, MnF₂, MnO and MnTe, and NiO and Fe₂O₃ with a U, came out at 0.7 to 1.4 times their measured conductivities, but Cr₂O₃ at 3.4 times.", "The strongest bonds set the cubic forces' share, which says little of a loosely held atom.", "The carriers' medians are weighted by the heat that each mode carries, and that of the free path needn't be the product of the other two. These medians follow whichever modes still carry the heat, so more scattering can raise them.", "Branches are counted from the lowest at each wavevector.", "The phonons' mesh has 567 wavevectors, and a listed mode's share of the heat is that of all its equivalent wavevectors together. The modes nearest Γ also stand for the longer waves that the mesh misses, so their shares, and those of the lowest frequencies, depend on the mesh. The four-phonon rates are sampled at random, so the lifetime and share of a mode that is scattered mostly that way can be far off.", "Tunnelling between branches is in the conductivity, and is left out of the shares of the heat and of the medians.", "An element's sites are numbered in the order in which the structure lists them.", "The heat capacity and the diffusivity too are the vibrations' alone.", "Wavevectors q are in the reciprocal axes of the conventional cell.", "The remaining notes are on the crystal's structure and ground state.", "In our tests on oxides of divalent Mn or Ni, the gap in r²SCAN with a U was mostly too narrow, by up to 1.8 eV.", "r²SCAN+U can choose the wrong magnetic order, or give one to a crystal that really has none."], "caution": "Some of these results are doubtful; see the notes after them.", "values": {"conductivity_W_per_m_K": 2.5, "conductivity_by_axis_W_per_m_K": {"a": 2.8, "b": 2.7, "c": 2.5}, "principal_conductivities_W_per_m_K": [2.0, 2.6, 3.0], "isotopically_pure_conductivity_W_per_m_K": 2.6, "conductivity_in_100_nm_grains_W_per_m_K": 2.3, "conductivity_by_axis_within_one_100_nm_grain_W_per_m_K": {"a": 2.5, "b": 2.4, "c": 2.2}, "frequency_below_which_heat_is_carried_in_100_nm_grains_cm-1": {"50%": 95, "90%": 256}, "percent_of_heat_by_the_lowest_three_branches_in_100_nm_grains": 59, "lattice_thermal_diffusivity_mm2_per_s": 0.73, "isochoric_heat_capacity_MJ_per_m3_K": 3.51, "heat_carriers": {"median_free_path_nm": 6.1, "median_speed_km_per_s": 3.2, "median_lifetime_ps": 1.8, "percent_of_heat_capacity_that_carries_half_the_heat": 1.0}, "frequency_below_which_heat_is_carried_cm-1": {"50%": 81, "90%": 237}, "percent_of_heat_by_frequency_cm-1": {"0 to 50": 28, "50 to 100": 29, "100 to 150": 20, "150 to 200": 9, "200 to 250": 5, "250 to 300": 2, "300 to 350": 2, "over 350": 5}, "percent_of_heat_by_branch": {"1": 18, "2": 26, "3": 20, "4": 8, "5": 4, "6": 3, "7 to 39": 22}, "modes_that_carry_the_most_heat": [{"branch": 3, "at": "q = (0, 1/9, 1/9)", "equivalent_wavevectors": 2, "frequency_cm-1": 49, "speed_km_per_s": 6.2, "lifetime_ps": 12, "percent_of_heat": 4.4}, {"branch": 3, "at": "q = (1/9, 1/9, 1/9)", "equivalent_wavevectors": 2, "frequency_cm-1": 65, "speed_km_per_s": 6.9, "lifetime_ps": 5.0, "percent_of_heat": 2.2}, {"branch": 3, "at": "q = (1/9, 0, 0)", "equivalent_wavevectors": 2, "frequency_cm-1": 49, "speed_km_per_s": 6.5, "lifetime_ps": 5.5, "percent_of_heat": 2.1}, {"branch": 2, "at": "q = (0, 0, 1/7)", "equivalent_wavevectors": 2, "frequency_cm-1": 30, "speed_km_per_s": 3.9, "lifetime_ps": 11, "percent_of_heat": 1.7}, {"branch": 1, "at": "q = (1/9, 1/9, 1/9)", "equivalent_wavevectors": 2, "frequency_cm-1": 32, "speed_km_per_s": 3.5, "lifetime_ps": 14, "percent_of_heat": 1.6}, {"branch": 2, "at": "q = (1/9, 1/9, −2/63)", "equivalent_wavevectors": 2, "frequency_cm-1": 37, "speed_km_per_s": 3.5, "lifetime_ps": 12, "percent_of_heat": 1.4}, {"branch": 3, "at": "q = (0, 1/9, −2/63)", "equivalent_wavevectors": 2, "frequency_cm-1": 60, "speed_km_per_s": 6.1, "lifetime_ps": 3.7, "percent_of_heat": 1.3}, {"branch": 2, "at": "q = (0, 1/9, 1/9)", "equivalent_wavevectors": 2, "frequency_cm-1": 30, "speed_km_per_s": 3.8, "lifetime_ps": 9.7, "percent_of_heat": 1.3}], "heat_capacity_weighted_anharmonic_linewidth_percent_of_frequency": 5.3, "cubic_forces_at_classical_thermal_displacements_percent_of_harmonic": 21, "four_phonon_percent_of_heat_carrying_phonons_scattering": 20, "tunnelling_percent_of_conductivity": 22}, "structure": {"cell": {"a": 5.037, "b": 5.186, "c": 6.509, "alpha": 60.9, "beta": 78.53, "gamma": 70.4}, "sites": [["Ni", "1a", 0, 0, 0], ["Ni", "2i", 0.2532, 0.1656, 0.3653], ["As", "2i", 0.3664, 0.375, 0.7745], ["O", "2i", 0.1731, 0.7247, 0.5902], ["O", "2i", 0.2011, 0.2281, 0.0426], ["O", "2i", 0.3185, 0.5993, 0.196], ["O", "2i", 0.3403, 0.1168, 0.6861]], "relaxed_in": "r²SCAN+U (U = 2.4 eV on Ni)", "starting_structure": "a calculated one from the Open Quantum Materials Database"}, "ground_state": {"method": "r²SCAN+U", "program": "dft", "energy_above_hull_meV_per_atom": 59, "magnetic_order": "antiferromagnetic"}, "notes_on_the_results": {"notes": ["The direction of the lowest principal value lies 45° from c.", "The conductivity would be 27% higher without four-phonon scattering, and unchanged in the relaxation-time approximation.", "Our own correction for the longest sound waves, which phono3py's mesh samples poorly, gives 10% of the conductivity.", "The grains' walls are taken to scatter every phonon. The conductivity in grains includes 0.56 W/(m K) of tunnelling, which was calculated again with the walls' scattering added to the modes' widths. The values by axis within one grain include tunnelling.", "Tunnelling isn't calculated again for the mean values without four-phonon scattering and with one isotope of each element, but is held at 0.56 W/(m K).", "By the fitted force constants, the lowest optical mode at Γ is 100 cm⁻¹, with 85% of its kinetic energy on Ni (81% on Ni1); and the lowest mode of the waves that double the cell, at q = (0, 1/2, 0), is 73 cm⁻¹, with 80% of its kinetic energy on Ni (72% on Ni1) and 11% on As. A mode can be low because its atoms are heavy, so these shares needn't show which atom is held most loosely.", "At 600 K its phonons are strongly damped. Heat then also shifts their frequencies, which is left out, and can change the value by a third or more.", "A separate calculation of its harmonic spectrum, by frozen waves, found no imaginary mode at its own wavevectors.", "The remaining notes are on the crystal's structure and ground state.", "The crystal lies 59 meV per atom above another structure of this formula, a measured one (COD 9007685) in space group Cmce."]}, "run_times": {"this_property": ["Drawing of randomly displaced supercells: 3 s on 4 vCPUs (AMD EPYC).", "r²SCAN+U single point, 74 runs (spin-polarised): from 25 s (78 atoms, 4 k-points) to 5.0 min (130 atoms, 6 k-points) on 16 vCPUs (Intel Xeon), summing to 87 min.", "PBEsol+U single point (26 atoms, 32 k-points, spin-polarised): 42 s on 4 vCPUs (Intel Xeon).", "PBEsol+U single point (26 atoms, 160 k-points, spin-polarised): 34 s on 16 vCPUs (Intel Xeon).", "PBEsol+U relaxation (26 atoms, 32 k-points, spin-polarised, 6 steps): 24 s on 16 vCPUs (Intel Xeon).", "PBEsol+U single point with band energies, 2 runs (26 atoms, 160 k-points, spin-polarised): 66 s (bands at 52 k-points) and 77 s (bands at 131 k-points) on 16 vCPUs (Intel Xeon).", "PBEsol+U DFPT permittivity and Born charges with their ground state (26 atoms, 60 k-points, further k-points of its own for the field's response, spin-polarised): 2.5 min on 16 vCPUs (Intel Xeon).", "phono3py and FourPhonon, phonon Boltzmann transport with three-phonon scattering and randomly sampled four-phonon processes, after a fit of force constants to given forces (13 atoms, 567 three-phonon q-points): 6.2 min on 16 vCPUs (AMD EPYC).", "Together these used 26 vCPU-hours."]}}